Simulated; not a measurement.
{"material": "amorphous ScTaO₄ on GaN", "family": "amorphous insulators on GaN and silicon carbide", "design": {"channel": "GaN", "host": "Sc", "guest": "Ta", "share": 0.5, "nitrogen": 0}, "what": "one periodic stack of amorphous ScTaO₄ and GaN(0001), with two interfaces", "formula": "Ga120Sc18Ta18H18N120O81", "method": "Quenched from the melt with the learned potential PET-MAD, and partly relaxed in r²SCAN with the channel's inner planes held. The barriers use this stack's line-up, HSE06 edges for the channel, and dielectric-dependent PBE0 edges for the vibrating glass. The channel is two mirrored halves, whose backs are capped with hydrogen and face each other across a gap.", "check_against_measurements": {"summary": "Barriers for holes were compared with 18 photoemission values from three groups, mostly of simple oxides on GaN. A change of insulator within one group's values was 0.63 eV off, against 1.03 eV for predicting no change, but among the metal oxides alone it was hardly better than predicting no change. Barriers for electrons failed the same check (1.6 eV off, no better than no change), and oxynitrides, the interface's own dipole and the other properties are unchecked.", "properties": {"barrier for holes": {"bar": "missed, with an error in a change of 0.63 eV, where 0.5 was allowed and predicting no change gives 1.03", "least_change_taken_as_resolved": "0.65 eV"}}, "failed": {"barrier for electrons": "an error in a change of 1.63 eV, against a bar of 0.50 and 1.60 for predicting no change"}}, "known_limit": "Against 12 measured cases on GaN and SiC, ten of this method's conduction edges were within about 0.8 eV, as often high as low. MgO's was about 3 eV too low, and that of an oxide of Al and Ti 1.5 eV too high. So a change in the barrier for electrons between insulators was no better than predicting none.", "caveats": ["By our own rule, a cell is partly crystallised if its cations' strongest Bragg peak is over half a perfect crystal's. Glassy ones have 0.15 to 0.4 of it, and some lie between.", "The hybrid's gaps of these glasses can miss those of real films by about 2 eV either way. Silica's is 9.9 eV against a measured 8.9 (Afanas'ev and Stesmans, 2000), and MgO's barriers on GaN are 2.3 eV for holes and 0.1 for electrons, against a measured 1.2 and 2.8 (Supardan and colleagues, 2019)."], "against_photoemission": "This very pair wasn't compared. In the check's Ta₂O₅ on GaN, the insulator's conduction edge over the channel's valence edge is 0.78 eV above one group's measured value, and the barrier for holes is 0.44 eV above one group's measured value. This design may miss by another amount.", "quench_ps": 13.8, "partly_crystallised": false, "strongest_bragg_peak_of_the_cations": 0.34, "barriers_ev": {"electrons": 1.621, "holes": 0.969}, "r2scan_gap_at_one_k_point_ev": 2.336, "largest_force_left_ev_angstrom": 0.109, "structure_from_learned_potential": {"lattice_angstrom": [[9.567, 5.524, 0.0], [-9.567, 5.524, 0.0], [0.0, 0.0, 46.561]], "sites_fractional": [["Ga", 0.0021, 0.5033, 0.6025], ["Ga", 0.163, 0.8325, 0.6034], ["Ga", 0.0046, 0.0018, 0.6024], ["Ga", 0.1692, 0.3345, 0.5996], ["Ga", 0.331, 0.6672, 0.602], ["Ga", 0.3337, 0.1734, 0.6048], ["Ga", 0.5019, 0.501, 0.6007], ["Ga", 0.6643, 0.8322, 0.6028], ["Ga", 0.4978, 0.0022, 0.6036], ["Ga", 0.6687, 0.3346, 0.6019], ["Ga", 0.8323, 0.6712, 0.6024], ["Ga", 0.8293, 0.1659, 0.6006], ["N", 0.1676, 0.6697, 0.5887], ["N", 0.3304, 0.0026, 0.5912], ["N", 0.1677, 0.167, 0.588], ["N", 0.3347, 0.5032, 0.5879], ["N", 0.4981, 0.8362, 0.5894], ["N", 0.5018, 0.334, 0.5889], ["N", 0.667, 0.669, 0.588], ["N", 0.8338, 0.999, 0.5902], ["N", 0.6634, 0.1649, 0.5878], ["N", 0.8354, 0.5044, 0.5896], ["N", 0.0004, 0.8343, 0.5882], ["N", 0.9983, 0.3336, 0.5885], ["Ga", 0.1669, 0.6674, 0.5468], ["Ga", 0.3328, 0.0006, 0.5479], ["Ga", 0.1671, 0.166, 0.5465], ["Ga", 0.3338, 0.5009, 0.5462], ["Ga", 0.4998, 0.8341, 0.5472], ["Ga", 0.4998, 0.3328, 0.5469], ["Ga", 0.6672, 0.6672, 0.5465], ["Ga", 0.8336, 0.9993, 0.5471], ["Ga", 0.6656, 0.1661, 0.5464], ["Ga", 0.8337, 0.5009, 0.5471], ["Ga", 0.0002, 0.8333, 0.5467], ["Ga", 0.9997, 0.3336, 0.5465], ["N", 0.0, 0.5, 0.5331], ["N", 0.1667, 0.8333, 0.5331], ["N", 0.0, 0.0, 0.5331], ["N", 0.1667, 0.3333, 0.5331], ["N", 0.3333, 0.6667, 0.5331], ["N", 0.3333, 0.1667, 0.5331], ["N", 0.5, 0.5, 0.5331], ["N", 0.6667, 0.8333, 0.5331], ["N", 0.5, 0.0, 0.5331], ["N", 0.6667, 0.3333, 0.5331], ["N", 0.8333, 0.6667, 0.5331], ["N", 0.8333, 0.1667, 0.5331], ["Ga", 0.0, 0.5, 0.491], ["Ga", 0.1667, 0.8333, 0.491], ["Ga", 0.0, 0.0, 0.491], ["Ga", 0.1667, 0.3333, 0.491], ["Ga", 0.3333, 0.6667, 0.491], ["Ga", 0.3333, 0.1667, 0.491], ["Ga", 0.5, 0.5, 0.491], ["Ga", 0.6667, 0.8333, 0.491], ["Ga", 0.5, 0.0, 0.491], ["Ga", 0.6667, 0.3333, 0.491], ["Ga", 0.8333, 0.6667, 0.491], ["Ga", 0.8333, 0.1667, 0.491], ["N", 0.1667, 0.6667, 0.4773], ["N", 0.3333, 1.0, 0.4773], ["N", 0.1667, 0.1667, 0.4773], ["N", 0.3333, 0.5, 0.4773], ["N", 0.5, 0.8333, 0.4773], ["N", 0.5, 0.3333, 0.4773], ["N", 0.6667, 0.6667, 0.4773], ["N", 0.8333, 1.0, 0.4773], ["N", 0.6667, 0.1667, 0.4773], ["N", 0.8333, 0.5, 0.4773], ["N", 0.0, 0.8333, 0.4773], ["N", 1.0, 0.3333, 0.4773], ["Ga", 0.1667, 0.6667, 0.4353], ["Ga", 0.3333, 1.0, 0.4353], ["Ga", 0.1667, 0.1667, 0.4353], ["Ga", 0.3333, 0.5, 0.4353], ["Ga", 0.5, 0.8333, 0.4353], ["Ga", 0.5, 0.3333, 0.4353], ["Ga", 0.6667, 0.6667, 0.4353], ["Ga", 0.8333, 1.0, 0.4353], ["Ga", 0.6667, 0.1667, 0.4353], ["Ga", 0.8333, 0.5, 0.4353], ["Ga", 0.0, 0.8333, 0.4353], ["Ga", 1.0, 0.3333, 0.4353], ["N", 0.0, 0.5, 0.4215], ["N", 0.1667, 0.8333, 0.4215], ["N", 0.0, 0.0, 0.4215], ["N", 0.1667, 0.3333, 0.4215], ["N", 0.3333, 0.6667, 0.4215], ["N", 0.3333, 0.1667, 0.4215], ["N", 0.5, 0.5, 0.4215], ["N", 0.6667, 0.8333, 0.4215], ["N", 0.5, 0.0, 0.4215], ["N", 0.6667, 0.3333, 0.4215], ["N", 0.8333, 0.6667, 0.4215], ["N", 0.8333, 0.1667, 0.4215], ["Ga", 0.0, 0.5, 0.3795], ["Ga", 0.1667, 0.8333, 0.3795], ["Ga", 0.0, 0.0, 0.3795], ["Ga", 0.1667, 0.3333, 0.3795], ["Ga", 0.3333, 0.6667, 0.3795], ["Ga", 0.3333, 0.1667, 0.3795], ["Ga", 0.5, 0.5, 0.3795], ["Ga", 0.6667, 0.8333, 0.3795], ["Ga", 0.5, 0.0, 0.3795], ["Ga", 0.6667, 0.3333, 0.3795], ["Ga", 0.8333, 0.6667, 0.3795], ["Ga", 0.8333, 0.1667, 0.3795], ["N", 0.1667, 0.6667, 0.3657], ["N", 0.3333, 1.0, 0.3657], ["N", 0.1667, 0.1667, 0.3657], ["N", 0.3333, 0.5, 0.3657], ["N", 0.5, 0.8333, 0.3657], ["N", 0.5, 0.3333, 0.3657], ["N", 0.6667, 0.6667, 0.3657], ["N", 0.8333, 1.0, 0.3657], ["N", 0.6667, 0.1667, 0.3657], ["N", 0.8333, 0.5, 0.3657], ["N", 0.0, 0.8333, 0.3657], ["N", 1.0, 0.3333, 0.3657], ["H", 0.3333, 1.0, 0.3438], ["H", 0.1667, 0.1667, 0.3438], ["H", 0.3333, 0.5, 0.3438], ["H", 0.5, 0.8333, 0.3438], ["H", 0.6667, 0.6667, 0.3438], ["H", 0.6667, 0.1667, 0.3438], ["H", 0.8333, 0.5, 0.3438], ["H", 0.0, 0.8333, 0.3438], ["H", 1.0, 0.3333, 0.3438], ["Ga", 0.0024, 0.502, 0.0007], ["Ga", 0.1667, 0.8338, 0.0011], ["Ga", 0.9994, 0.997, 0.002], ["Ga", 0.1713, 0.3371, 0.0005], ["Ga", 0.332, 0.6662, 0.9987], ["Ga", 0.3373, 0.1676, 0.0007], ["Ga", 0.5019, 0.4991, 0.0005], ["Ga", 0.6671, 0.832, 0.9997], ["Ga", 0.5002, 0.9971, 0.9998], ["Ga", 0.6691, 0.3326, 0.9993], ["Ga", 0.8366, 0.6684, 0.0001], ["Ga", 0.8363, 0.1671, 0.9999], ["N", 0.1689, 0.6681, 0.0138], ["N", 0.3346, 0.9996, 0.0143], ["N", 0.1687, 0.1677, 0.0135], ["N", 0.3367, 0.5028, 0.0135], ["N", 0.499, 0.8301, 0.0136], ["N", 0.5034, 0.3344, 0.0141], ["N", 0.6686, 0.6656, 0.0136], ["N", 0.8323, 0.9979, 0.0142], ["N", 0.6675, 0.165, 0.013], ["N", 0.8348, 0.5006, 0.0134], ["N", 0.0007, 0.8322, 0.0149], ["N", 0.0041, 0.3366, 0.0139], ["Ga", 0.1675, 0.6669, 0.0557], ["Ga", 0.3338, 0.9999, 0.0559], ["Ga", 0.1673, 0.1671, 0.0558], ["Ga", 0.334, 0.501, 0.0556], ["Ga", 0.4997, 0.8326, 0.0554], ["Ga", 0.5008, 0.3337, 0.0558], ["Ga", 0.6671, 0.6667, 0.0556], ["Ga", 0.8326, 0.9995, 0.0558], ["Ga", 0.6666, 0.1664, 0.0553], ["Ga", 0.8334, 0.5001, 0.0555], ["Ga", 0.0, 0.8328, 0.0564], ["Ga", 0.0006, 0.3338, 0.0558], ["N", 0.0, 0.5, 0.0695], ["N", 0.1667, 0.8333, 0.0695], ["N", 0.0, 0.0, 0.0695], ["N", 0.1667, 0.3333, 0.0695], ["N", 0.3333, 0.6667, 0.0695], ["N", 0.3333, 0.1667, 0.0695], ["N", 0.5, 0.5, 0.0695], ["N", 0.6667, 0.8333, 0.0695], ["N", 0.5, 0.0, 0.0695], ["N", 0.6667, 0.3333, 0.0695], ["N", 0.8333, 0.6667, 0.0695], ["N", 0.8333, 0.1667, 0.0695], ["Ga", 0.0, 0.5, 0.1116], ["Ga", 0.1667, 0.8333, 0.1116], ["Ga", 0.0, 0.0, 0.1116], ["Ga", 0.1667, 0.3333, 0.1116], ["Ga", 0.3333, 0.6667, 0.1116], ["Ga", 0.3333, 0.1667, 0.1116], ["Ga", 0.5, 0.5, 0.1116], ["Ga", 0.6667, 0.8333, 0.1116], ["Ga", 0.5, 0.0, 0.1116], ["Ga", 0.6667, 0.3333, 0.1116], ["Ga", 0.8333, 0.6667, 0.1116], ["Ga", 0.8333, 0.1667, 0.1116], ["N", 0.1667, 0.6667, 0.1253], ["N", 0.3333, 1.0, 0.1253], ["N", 0.1667, 0.1667, 0.1253], ["N", 0.3333, 0.5, 0.1253], ["N", 0.5, 0.8333, 0.1253], ["N", 0.5, 0.3333, 0.1253], ["N", 0.6667, 0.6667, 0.1253], ["N", 0.8333, 1.0, 0.1253], ["N", 0.6667, 0.1667, 0.1253], ["N", 0.8333, 0.5, 0.1253], ["N", 0.0, 0.8333, 0.1253], ["N", 1.0, 0.3333, 0.1253], ["Ga", 0.1667, 0.6667, 0.1673], ["Ga", 0.3333, 1.0, 0.1673], ["Ga", 0.1667, 0.1667, 0.1673], ["Ga", 0.3333, 0.5, 0.1673], ["Ga", 0.5, 0.8333, 0.1673], ["Ga", 0.5, 0.3333, 0.1673], ["Ga", 0.6667, 0.6667, 0.1673], ["Ga", 0.8333, 1.0, 0.1673], ["Ga", 0.6667, 0.1667, 0.1673], ["Ga", 0.8333, 0.5, 0.1673], ["Ga", 0.0, 0.8333, 0.1673], ["Ga", 1.0, 0.3333, 0.1673], ["N", 0.0, 0.5, 0.1811], ["N", 0.1667, 0.8333, 0.1811], ["N", 0.0, 0.0, 0.1811], ["N", 0.1667, 0.3333, 0.1811], ["N", 0.3333, 0.6667, 0.1811], ["N", 0.3333, 0.1667, 0.1811], ["N", 0.5, 0.5, 0.1811], ["N", 0.6667, 0.8333, 0.1811], ["N", 0.5, 0.0, 0.1811], ["N", 0.6667, 0.3333, 0.1811], ["N", 0.8333, 0.6667, 0.1811], ["N", 0.8333, 0.1667, 0.1811], ["Ga", 0.0, 0.5, 0.2231], ["Ga", 0.1667, 0.8333, 0.2231], ["Ga", 0.0, 0.0, 0.2231], ["Ga", 0.1667, 0.3333, 0.2231], ["Ga", 0.3333, 0.6667, 0.2231], ["Ga", 0.3333, 0.1667, 0.2231], ["Ga", 0.5, 0.5, 0.2231], ["Ga", 0.6667, 0.8333, 0.2231], ["Ga", 0.5, 0.0, 0.2231], ["Ga", 0.6667, 0.3333, 0.2231], ["Ga", 0.8333, 0.6667, 0.2231], ["Ga", 0.8333, 0.1667, 0.2231], ["N", 0.1667, 0.6667, 0.2369], ["N", 0.3333, 1.0, 0.2369], ["N", 0.1667, 0.1667, 0.2369], ["N", 0.3333, 0.5, 0.2369], ["N", 0.5, 0.8333, 0.2369], ["N", 0.5, 0.3333, 0.2369], ["N", 0.6667, 0.6667, 0.2369], ["N", 0.8333, 1.0, 0.2369], ["N", 0.6667, 0.1667, 0.2369], ["N", 0.8333, 0.5, 0.2369], ["N", 0.0, 0.8333, 0.2369], ["N", 1.0, 0.3333, 0.2369], ["H", 0.3333, 1.0, 0.2588], ["H", 0.1667, 0.1667, 0.2588], ["H", 0.3333, 0.5, 0.2588], ["H", 0.5, 0.8333, 0.2588], ["H", 0.6667, 0.6667, 0.2588], ["H", 0.6667, 0.1667, 0.2588], ["H", 0.8333, 0.5, 0.2588], ["H", 0.0, 0.8333, 0.2588], ["H", 1.0, 0.3333, 0.2588], ["O", 0.1287, 0.7994, 0.6433], ["Ta", 0.6619, 0.1666, 0.6632], ["O", 0.3026, 0.8018, 0.9131], ["O", 0.0238, 0.7026, 0.9173], ["O", 0.7357, 0.2159, 0.8034], ["O", 0.4086, 0.4307, 0.7503], ["O", 0.6369, 0.9734, 0.9058], ["O", 0.0335, 0.502, 0.6415], ["O", 0.3559, 0.4616, 0.6868], ["O", 0.5035, 0.519, 0.64], ["O", 0.4305, 0.7329, 0.7501], ["O", 0.497, 0.648, 0.917], ["O", 0.7011, 0.9254, 0.75], ["Sc", 0.0181, 0.1674, 0.9437], ["O", 0.1576, 0.8393, 0.9612], ["Ta", 0.0013, 0.8498, 0.934], ["O", 0.5551, 0.9704, 0.7894], ["O", 0.6662, 0.2768, 0.6956], ["Ta", 0.0799, 0.9925, 0.7232], ["O", 0.1558, 0.7578, 0.7654], ["O", 0.3528, 0.3329, 0.9121], ["Ta", 0.3433, 0.4747, 0.9318], ["O", 0.5331, 0.3121, 0.7859], ["O", 0.6464, 0.8089, 0.9605], ["Ta", 0.2512, 0.274, 0.6712], ["Ta", 0.5881, 0.4716, 0.7647], ["Sc", 0.3333, 0.5586, 0.7253], ["O", 0.1556, 0.1021, 0.7969], ["O", 0.838, 0.7118, 0.6413], ["O", 0.0285, 0.5167, 0.8031], ["O", 0.4633, 0.9589, 0.721], ["Sc", 0.2882, 0.1297, 0.883], ["Sc", 0.8239, 0.7894, 0.7862], ["O", 0.2369, 0.6608, 0.7047], ["Sc", 0.8223, 0.9933, 0.884], ["O", 0.4753, 0.9235, 0.8619], ["O", 0.9693, 0.8712, 0.7552], ["Ta", 0.8195, 0.4548, 0.7091], ["O", 0.9649, 0.1658, 0.9034], ["Sc", 0.2605, 0.8321, 0.7272], ["O", 0.1938, 0.3429, 0.96], ["Ta", 0.0893, 0.1906, 0.8308], ["O", 0.2391, 0.0062, 0.747], ["Sc", 0.1925, 0.52, 0.823], ["O", 0.8491, 0.841, 0.9123], ["O", 0.8231, 0.1957, 0.7491], ["O", 0.4746, 0.9628, 0.9606], ["Sc", 0.5166, 0.319, 0.9346], ["O", 0.8744, 0.1779, 0.9622], ["Ta", 0.5317, 0.7865, 0.786], ["O", 0.6109, 0.6539, 0.7776], ["Ta", 0.6136, 0.1199, 0.8813], ["O", 0.222, 0.9409, 0.8652], ["O", 0.9258, 0.5094, 0.7441], ["Ta", 0.9791, 0.6132, 0.7794], ["O", 0.9136, 0.6085, 0.6852], ["O", 0.3304, 0.6611, 0.6432], ["O", 0.2222, 0.3692, 0.8057], ["O", 0.3087, 0.6461, 0.958], ["Sc", 0.5141, 0.8349, 0.9352], ["O", 0.8191, 0.1726, 0.6413], ["O", 0.9539, 0.0336, 0.8511], ["O", 0.6245, 0.8038, 0.6418], ["Ta", 0.5969, 0.9087, 0.7173], ["Sc", 0.3314, 0.9956, 0.9407], ["O", 0.9554, 0.1575, 0.7978], ["Sc", 0.5336, 0.1473, 0.8088], ["O", 0.9288, 0.9046, 0.6959], ["O", 0.4543, 0.1306, 0.9076], ["O", 0.0363, 0.9935, 0.6416], ["O", 0.197, 0.6533, 0.854], ["Sc", 0.9389, 0.3092, 0.8822], ["O", 0.3925, 0.6765, 0.8109], ["Ta", 0.2915, 0.8241, 0.8712], ["O", 0.4965, 0.4895, 0.9598], ["Sc", 0.9988, 0.3202, 0.6585], ["O", 0.5088, 0.0271, 0.6439], ["O", 0.2448, 0.2153, 0.8521], ["O", 0.0047, 0.9909, 0.9621], ["O", 0.16, 0.0047, 0.9168], ["Ta", 0.4798, 0.6504, 0.6599], ["Sc", 0.6757, 0.6661, 0.935], ["O", 0.2174, 0.5099, 0.9114], ["O", 0.0708, 0.2397, 0.6874], ["O", 0.0065, 0.7849, 0.804], ["Sc", 0.8237, 0.4619, 0.9293], ["O", 0.0682, 0.3399, 0.8491], ["Sc", 0.12, 0.6516, 0.6713], ["O", 0.5455, 0.1838, 0.8513], ["O", 0.73, 0.8919, 0.8024], ["O", 0.6767, 0.4779, 0.7299], ["O", 0.7418, 0.286, 0.9016], ["O", 0.6796, 0.3452, 0.9599], ["Ta", 0.1698, 0.9448, 0.7861], ["O", 0.7745, 0.134, 0.8632], ["O", 0.9403, 0.3813, 0.6955], ["O", 0.6847, 0.3171, 0.6404], ["Ta", 0.9873, 0.8352, 0.6639], ["O", 0.0108, 0.5257, 0.9608], ["O", 0.0662, 0.14, 0.7405], ["Ta", 0.14, 0.6169, 0.9303], ["O", 0.8484, 0.6941, 0.96], ["O", 0.2307, 0.1383, 0.6982], ["Sc", 0.2173, 0.2915, 0.7682], ["O", 0.328, 0.9872, 0.8051], ["O", 0.3708, 0.1682, 0.9619], ["Sc", 0.9924, 0.2705, 0.7254], ["O", 0.5316, 0.7288, 0.6987], ["O", 0.6739, 0.4996, 0.9167], ["O", 0.7051, 0.0463, 0.6907], ["O", 0.3346, 0.2176, 0.6429], ["O", 0.1656, 0.3273, 0.639], ["O", 0.7879, 0.5798, 0.7829], ["Ta", 0.7758, 0.0964, 0.7836], ["O", 0.1279, 0.8501, 0.6986], ["O", 0.9923, 0.4778, 0.9067], ["O", 0.1618, 0.4147, 0.7449]]}, "structure_after_r2scan": {"lattice_angstrom": [[9.567, 5.524, 0.0], [-9.567, 5.524, 0.0], [0.0, 0.0, 46.561]], "sites_fractional": [["Ga", 0.001, 0.5018, 0.6029], ["Ga", 0.16, 0.829, 0.6041], ["Ga", 0.0029, 0.0002, 0.6024], ["Ga", 0.1667, 0.332, 0.5999], ["Ga", 0.3305, 0.6648, 0.6021], ["Ga", 0.3314, 0.171, 0.6049], ["Ga", 0.5003, 0.4983, 0.6009], ["Ga", 0.6623, 0.8297, 0.6031], ["Ga", 0.4953, 0.9997, 0.6035], ["Ga", 0.6665, 0.3325, 0.6022], ["Ga", 0.83, 0.6692, 0.6022], ["Ga", 0.8269, 0.1639, 0.6009], ["N", 0.1666, 0.6679, 0.5889], ["N", 0.3275, 0.9998, 0.5913], ["N", 0.1661, 0.1652, 0.5879], ["N", 0.3329, 0.5001, 0.5879], ["N", 0.497, 0.8345, 0.5893], ["N", 0.4998, 0.3314, 0.5888], ["N", 0.6649, 0.667, 0.5878], ["N", 0.832, 0.9974, 0.5902], ["N", 0.6616, 0.1631, 0.5878], ["N", 0.8337, 0.5024, 0.5898], ["N", 0.9989, 0.8327, 0.5882], ["N", 0.9963, 0.3319, 0.5887], ["Ga", 0.1668, 0.6673, 0.547], ["Ga", 0.3322, 0.0001, 0.5481], ["Ga", 0.1671, 0.166, 0.5466], ["Ga", 0.3336, 0.5005, 0.5464], ["Ga", 0.4997, 0.834, 0.5472], ["Ga", 0.4996, 0.3325, 0.547], ["Ga", 0.6668, 0.667, 0.5465], ["Ga", 0.8333, 0.9991, 0.5473], ["Ga", 0.6654, 0.1659, 0.5465], ["Ga", 0.8335, 0.5006, 0.5473], ["Ga", 0.0002, 0.8332, 0.5468], ["Ga", 0.9994, 0.3335, 0.5467], ["N", 0.0, 0.5, 0.5331], ["N", 0.1667, 0.8333, 0.5331], ["N", 0.0, 0.0, 0.5331], ["N", 0.1667, 0.3333, 0.5331], ["N", 0.3333, 0.6667, 0.5331], ["N", 0.3333, 0.1667, 0.5331], ["N", 0.5, 0.5, 0.5331], ["N", 0.6667, 0.8333, 0.5331], ["N", 0.5, 0.0, 0.5331], ["N", 0.6667, 0.3333, 0.5331], ["N", 0.8333, 0.6667, 0.5331], ["N", 0.8333, 0.1667, 0.5331], ["Ga", 0.0, 0.5, 0.491], ["Ga", 0.1667, 0.8333, 0.491], ["Ga", 0.0, 0.0, 0.491], ["Ga", 0.1667, 0.3333, 0.491], ["Ga", 0.3333, 0.6667, 0.491], ["Ga", 0.3333, 0.1667, 0.491], ["Ga", 0.5, 0.5, 0.491], ["Ga", 0.6667, 0.8333, 0.491], ["Ga", 0.5, 0.0, 0.491], ["Ga", 0.6667, 0.3333, 0.491], ["Ga", 0.8333, 0.6667, 0.491], ["Ga", 0.8333, 0.1667, 0.491], ["N", 0.1667, 0.6667, 0.4773], ["N", 0.3333, 1.0, 0.4773], ["N", 0.1667, 0.1667, 0.4773], ["N", 0.3333, 0.5, 0.4773], ["N", 0.5, 0.8333, 0.4773], ["N", 0.5, 0.3333, 0.4773], ["N", 0.6667, 0.6667, 0.4773], ["N", 0.8333, 1.0, 0.4773], ["N", 0.6667, 0.1667, 0.4773], ["N", 0.8333, 0.5, 0.4773], ["N", 0.0, 0.8333, 0.4773], ["N", 1.0, 0.3333, 0.4773], ["Ga", 0.1667, 0.6667, 0.4353], ["Ga", 0.3333, 1.0, 0.4353], ["Ga", 0.1667, 0.1667, 0.4353], ["Ga", 0.3333, 0.5, 0.4353], ["Ga", 0.5, 0.8333, 0.4353], ["Ga", 0.5, 0.3333, 0.4353], ["Ga", 0.6667, 0.6667, 0.4353], ["Ga", 0.8333, 1.0, 0.4353], ["Ga", 0.6667, 0.1667, 0.4353], ["Ga", 0.8333, 0.5, 0.4353], ["Ga", 0.0, 0.8333, 0.4353], ["Ga", 1.0, 0.3333, 0.4353], ["N", 0.0, 0.5, 0.4215], ["N", 0.1667, 0.8333, 0.4215], ["N", 0.0, 0.0, 0.4215], ["N", 0.1667, 0.3333, 0.4215], ["N", 0.3333, 0.6667, 0.4215], ["N", 0.3333, 0.1667, 0.4215], ["N", 0.5, 0.5, 0.4215], ["N", 0.6667, 0.8333, 0.4215], ["N", 0.5, 0.0, 0.4215], ["N", 0.6667, 0.3333, 0.4215], ["N", 0.8333, 0.6667, 0.4215], ["N", 0.8333, 0.1667, 0.4215], ["Ga", 0.0, 0.5, 0.3795], ["Ga", 0.1667, 0.8333, 0.3795], ["Ga", 0.0, 0.0, 0.3795], ["Ga", 0.1667, 0.3333, 0.3795], ["Ga", 0.3333, 0.6667, 0.3795], ["Ga", 0.3333, 0.1667, 0.3795], ["Ga", 0.5, 0.5, 0.3795], ["Ga", 0.6667, 0.8333, 0.3795], ["Ga", 0.5, 0.0, 0.3795], ["Ga", 0.6667, 0.3333, 0.3795], ["Ga", 0.8333, 0.6667, 0.3795], ["Ga", 0.8333, 0.1667, 0.3795], ["N", 0.1667, 0.6667, 0.3657], ["N", 0.3333, 1.0, 0.3657], ["N", 0.1667, 0.1667, 0.3657], ["N", 0.3333, 0.5, 0.3657], ["N", 0.5, 0.8333, 0.3657], ["N", 0.5, 0.3333, 0.3657], ["N", 0.6667, 0.6667, 0.3657], ["N", 0.8333, 1.0, 0.3657], ["N", 0.6667, 0.1667, 0.3657], ["N", 0.8333, 0.5, 0.3657], ["N", 0.0, 0.8333, 0.3657], ["N", 1.0, 0.3333, 0.3657], ["H", 0.3333, 1.0, 0.3438], ["H", 0.1667, 0.1667, 0.3438], ["H", 0.3333, 0.5, 0.3438], ["H", 0.5, 0.8333, 0.3438], ["H", 0.6667, 0.6667, 0.3438], ["H", 0.6667, 0.1667, 0.3438], ["H", 0.8333, 0.5, 0.3438], ["H", 0.0, 0.8333, 0.3438], ["H", 1.0, 0.3333, 0.3438], ["Ga", 0.0025, 0.5026, 0.001], ["Ga", 0.1662, 0.8346, 0.001], ["Ga", 0.0002, 0.9981, 0.0014], ["Ga", 0.1716, 0.3375, 0.0002], ["Ga", 0.3321, 0.6668, 0.9988], ["Ga", 0.3378, 0.1686, 0.0005], ["Ga", 0.5024, 0.4998, 0.0004], ["Ga", 0.6672, 0.8326, 0.9998], ["Ga", 0.4998, 0.9972, 0.0], ["Ga", 0.67, 0.334, 0.9991], ["Ga", 0.8368, 0.6692, 0.9996], ["Ga", 0.8372, 0.1678, 0.9996], ["N", 0.1693, 0.6693, 0.0139], ["N", 0.3345, 0.0002, 0.0142], ["N", 0.169, 0.1683, 0.0134], ["N", 0.3369, 0.5032, 0.0135], ["N", 0.4993, 0.8305, 0.0137], ["N", 0.5042, 0.3352, 0.014], ["N", 0.669, 0.6661, 0.0135], ["N", 0.8334, 0.9986, 0.014], ["N", 0.6681, 0.1659, 0.0128], ["N", 0.8354, 0.5019, 0.0135], ["N", 0.0005, 0.8332, 0.0147], ["N", 0.0048, 0.3373, 0.0139], ["Ga", 0.1675, 0.6672, 0.0557], ["Ga", 0.3337, 0.0, 0.0558], ["Ga", 0.1672, 0.1671, 0.0556], ["Ga", 0.3339, 0.5009, 0.0555], ["Ga", 0.4997, 0.8327, 0.0554], ["Ga", 0.5009, 0.3338, 0.0557], ["Ga", 0.6672, 0.6668, 0.0554], ["Ga", 0.8329, 0.9996, 0.0557], ["Ga", 0.6668, 0.1666, 0.0551], ["Ga", 0.8333, 0.5004, 0.0555], ["Ga", 0.9998, 0.833, 0.0562], ["Ga", 0.0007, 0.3339, 0.0557], ["N", 0.0, 0.5, 0.0695], ["N", 0.1667, 0.8333, 0.0695], ["N", 0.0, 0.0, 0.0695], ["N", 0.1667, 0.3333, 0.0695], ["N", 0.3333, 0.6667, 0.0695], ["N", 0.3333, 0.1667, 0.0695], ["N", 0.5, 0.5, 0.0695], ["N", 0.6667, 0.8333, 0.0695], ["N", 0.5, 0.0, 0.0695], ["N", 0.6667, 0.3333, 0.0695], ["N", 0.8333, 0.6667, 0.0695], ["N", 0.8333, 0.1667, 0.0695], ["Ga", 0.0, 0.5, 0.1116], ["Ga", 0.1667, 0.8333, 0.1116], ["Ga", 0.0, 0.0, 0.1116], ["Ga", 0.1667, 0.3333, 0.1116], ["Ga", 0.3333, 0.6667, 0.1116], ["Ga", 0.3333, 0.1667, 0.1116], ["Ga", 0.5, 0.5, 0.1116], ["Ga", 0.6667, 0.8333, 0.1116], ["Ga", 0.5, 0.0, 0.1116], ["Ga", 0.6667, 0.3333, 0.1116], ["Ga", 0.8333, 0.6667, 0.1116], ["Ga", 0.8333, 0.1667, 0.1116], ["N", 0.1667, 0.6667, 0.1253], ["N", 0.3333, 1.0, 0.1253], ["N", 0.1667, 0.1667, 0.1253], ["N", 0.3333, 0.5, 0.1253], ["N", 0.5, 0.8333, 0.1253], ["N", 0.5, 0.3333, 0.1253], ["N", 0.6667, 0.6667, 0.1253], ["N", 0.8333, 1.0, 0.1253], ["N", 0.6667, 0.1667, 0.1253], ["N", 0.8333, 0.5, 0.1253], ["N", 0.0, 0.8333, 0.1253], ["N", 1.0, 0.3333, 0.1253], ["Ga", 0.1667, 0.6667, 0.1673], ["Ga", 0.3333, 1.0, 0.1673], ["Ga", 0.1667, 0.1667, 0.1673], ["Ga", 0.3333, 0.5, 0.1673], ["Ga", 0.5, 0.8333, 0.1673], ["Ga", 0.5, 0.3333, 0.1673], ["Ga", 0.6667, 0.6667, 0.1673], ["Ga", 0.8333, 1.0, 0.1673], ["Ga", 0.6667, 0.1667, 0.1673], ["Ga", 0.8333, 0.5, 0.1673], ["Ga", 0.0, 0.8333, 0.1673], ["Ga", 1.0, 0.3333, 0.1673], ["N", 0.0, 0.5, 0.1811], ["N", 0.1667, 0.8333, 0.1811], ["N", 0.0, 0.0, 0.1811], ["N", 0.1667, 0.3333, 0.1811], ["N", 0.3333, 0.6667, 0.1811], ["N", 0.3333, 0.1667, 0.1811], ["N", 0.5, 0.5, 0.1811], ["N", 0.6667, 0.8333, 0.1811], ["N", 0.5, 0.0, 0.1811], ["N", 0.6667, 0.3333, 0.1811], ["N", 0.8333, 0.6667, 0.1811], ["N", 0.8333, 0.1667, 0.1811], ["Ga", 0.0, 0.5, 0.2231], ["Ga", 0.1667, 0.8333, 0.2231], ["Ga", 0.0, 0.0, 0.2231], ["Ga", 0.1667, 0.3333, 0.2231], ["Ga", 0.3333, 0.6667, 0.2231], ["Ga", 0.3333, 0.1667, 0.2231], ["Ga", 0.5, 0.5, 0.2231], ["Ga", 0.6667, 0.8333, 0.2231], ["Ga", 0.5, 0.0, 0.2231], ["Ga", 0.6667, 0.3333, 0.2231], ["Ga", 0.8333, 0.6667, 0.2231], ["Ga", 0.8333, 0.1667, 0.2231], ["N", 0.1667, 0.6667, 0.2369], ["N", 0.3333, 1.0, 0.2369], ["N", 0.1667, 0.1667, 0.2369], ["N", 0.3333, 0.5, 0.2369], ["N", 0.5, 0.8333, 0.2369], ["N", 0.5, 0.3333, 0.2369], ["N", 0.6667, 0.6667, 0.2369], ["N", 0.8333, 1.0, 0.2369], ["N", 0.6667, 0.1667, 0.2369], ["N", 0.8333, 0.5, 0.2369], ["N", 0.0, 0.8333, 0.2369], ["N", 1.0, 0.3333, 0.2369], ["H", 0.3333, 1.0, 0.2588], ["H", 0.1667, 0.1667, 0.2588], ["H", 0.3333, 0.5, 0.2588], ["H", 0.5, 0.8333, 0.2588], ["H", 0.6667, 0.6667, 0.2588], ["H", 0.6667, 0.1667, 0.2588], ["H", 0.8333, 0.5, 0.2588], ["H", 0.0, 0.8333, 0.2588], ["H", 1.0, 0.3333, 0.2588], ["O", 0.1194, 0.7931, 0.6437], ["Ta", 0.6524, 0.1585, 0.6633], ["O", 0.3004, 0.7978, 0.9131], ["O", 0.0183, 0.6969, 0.9178], ["O", 0.7201, 0.2122, 0.8052], ["O", 0.3999, 0.4287, 0.7504], ["O", 0.631, 0.9766, 0.9067], ["O", 0.0279, 0.5, 0.6419], ["O", 0.3484, 0.4533, 0.6867], ["O", 0.5053, 0.5128, 0.6401], ["O", 0.4215, 0.7345, 0.7489], ["O", 0.4974, 0.6497, 0.917], ["O", 0.6885, 0.93, 0.7498], ["Sc", 0.0193, 0.1697, 0.9428], ["O", 0.1547, 0.8419, 0.9612], ["Ta", 0.0057, 0.8533, 0.9333], ["O", 0.5421, 0.9679, 0.7898], ["O", 0.6543, 0.2658, 0.696], ["Ta", 0.0659, 0.9843, 0.7235], ["O", 0.1431, 0.7512, 0.7657], ["O", 0.3591, 0.3379, 0.9116], ["Ta", 0.3459, 0.4745, 0.9318], ["O", 0.5152, 0.3069, 0.7878], ["O", 0.6455, 0.81, 0.9608], ["Ta", 0.2416, 0.2661, 0.6713], ["Ta", 0.5766, 0.4661, 0.766], ["Sc", 0.3245, 0.5524, 0.7251], ["O", 0.1385, 0.0921, 0.7965], ["O", 0.8333, 0.7102, 0.6409], ["O", 0.0189, 0.5101, 0.8036], ["O", 0.4492, 0.9525, 0.7179], ["Sc", 0.3116, 0.1245, 0.8776], ["Sc", 0.8131, 0.7836, 0.7873], ["O", 0.2226, 0.6513, 0.7051], ["Sc", 0.8185, 0.9917, 0.8841], ["O", 0.4761, 0.9169, 0.8617], ["O", 0.9556, 0.8627, 0.7554], ["Ta", 0.8037, 0.4434, 0.7101], ["O", 0.9582, 0.1655, 0.9029], ["Sc", 0.2503, 0.8247, 0.7274], ["O", 0.1944, 0.3429, 0.9598], ["Ta", 0.0793, 0.1819, 0.8308], ["O", 0.2257, 0.998, 0.7467], ["Sc", 0.1842, 0.5105, 0.8225], ["O", 0.8497, 0.8442, 0.9121], ["O", 0.8145, 0.2, 0.7503], ["O", 0.4698, 0.9599, 0.9612], ["Sc", 0.518, 0.3202, 0.9345], ["O", 0.8757, 0.1766, 0.9621], ["Ta", 0.5217, 0.7851, 0.7853], ["O", 0.6017, 0.6524, 0.777], ["Ta", 0.6091, 0.1155, 0.8829], ["O", 0.2211, 0.9268, 0.864], ["O", 0.9144, 0.5055, 0.7446], ["Ta", 0.9673, 0.6061, 0.7802], ["O", 0.8906, 0.5959, 0.686], ["O", 0.3323, 0.6516, 0.6424], ["O", 0.2143, 0.3602, 0.8054], ["O", 0.3102, 0.6478, 0.9582], ["Sc", 0.5088, 0.8315, 0.9363], ["O", 0.8128, 0.1696, 0.6414], ["O", 0.942, 0.0239, 0.8505], ["O", 0.6222, 0.7988, 0.6418], ["Ta", 0.5838, 0.9018, 0.7168], ["Sc", 0.3298, 0.997, 0.9408], ["O", 0.942, 0.1553, 0.7986], ["Sc", 0.5185, 0.1414, 0.8106], ["O", 0.9177, 0.8978, 0.6958], ["O", 0.4588, 0.1296, 0.9093], ["O", 0.0323, 0.9939, 0.6418], ["O", 0.1968, 0.6401, 0.8548], ["Sc", 0.9316, 0.3084, 0.8816], ["O", 0.3813, 0.67, 0.8093], ["Ta", 0.2926, 0.813, 0.8711], ["O", 0.4976, 0.4912, 0.9599], ["Sc", 0.9918, 0.3175, 0.659], ["O", 0.5011, 0.0182, 0.6437], ["O", 0.2342, 0.202, 0.8515], ["O", 0.0085, 0.9943, 0.9614], ["O", 0.164, 0.9985, 0.915], ["Ta", 0.4792, 0.6432, 0.6598], ["Sc", 0.6779, 0.6701, 0.9346], ["O", 0.2165, 0.5074, 0.912], ["O", 0.063, 0.2371, 0.6877], ["O", 0.9946, 0.7783, 0.8045], ["Sc", 0.8267, 0.4704, 0.9293], ["O", 0.0615, 0.332, 0.8489], ["Sc", 0.0956, 0.6409, 0.674], ["O", 0.5091, 0.1665, 0.8544], ["O", 0.7187, 0.8895, 0.8017], ["O", 0.6599, 0.4623, 0.7312], ["O", 0.7384, 0.2881, 0.9004], ["O", 0.682, 0.35, 0.9599], ["Ta", 0.1569, 0.9363, 0.786], ["O", 0.7663, 0.1313, 0.8629], ["O", 0.9334, 0.3804, 0.6959], ["O", 0.6751, 0.3095, 0.6407], ["Ta", 0.9802, 0.8337, 0.6636], ["O", 0.0117, 0.5261, 0.9612], ["O", 0.0527, 0.1316, 0.7405], ["Ta", 0.1392, 0.6138, 0.9304], ["O", 0.8478, 0.6934, 0.9597], ["O", 0.2152, 0.1263, 0.6977], ["Sc", 0.21, 0.2851, 0.7679], ["O", 0.3154, 0.9824, 0.8052], ["O", 0.3699, 0.1701, 0.9618], ["Sc", 0.9816, 0.265, 0.7257], ["O", 0.5242, 0.7216, 0.6987], ["O", 0.6743, 0.5026, 0.9165], ["O", 0.6979, 0.04, 0.6906], ["O", 0.3284, 0.2131, 0.643], ["O", 0.1547, 0.3179, 0.639], ["O", 0.7751, 0.573, 0.7838], ["Ta", 0.7633, 0.096, 0.7843], ["O", 0.1132, 0.8361, 0.6985], ["O", 0.9901, 0.4738, 0.9073], ["O", 0.1537, 0.4072, 0.7447]]}, "definitions": "The barrier for holes is the channel's valence edge less the insulator's, and that for electrons is the insulator's conduction edge less the channel's. By our own rule, the glass's valence edge passes over one filled level for every 20 anions, which in oxides usually puts it 0.2 to 0.7 eV under the highest, and with nitrogen can put it further. Its conduction edge passes over up to as many empty levels that are spread over fewer than ten atoms.", "run_times": ["r²SCAN and HSE06 on the channel's crystal (4 atoms): 11 s on 16 vCPUs (Intel Xeon).", "melt, quench and vibrations of the glass with PET-MAD, 6 runs (102 atoms): 1,487 to 1,581 s each on 4 vCPUs (AMD EPYC).", "r²SCAN relaxation of the glass in the DFT code, 6 runs (102 atoms): 207 to 460 s each on 16 vCPUs (AMD EPYC).", "levels of the glass in the DFT code, once with HSE06 and twice with dielectric-dependent PBE0, 6 runs (102 atoms): 228 to 411 s each on 16 vCPUs (AMD EPYC).", "melt and quench of the insulator on the channel with PET-MAD, 10 runs (285 atoms): 631 to 4,311 s each on 16 vCPUs (AMD EPYC, Intel Xeon).", "r²SCAN relaxation of the stack in the DFT code, 10 runs (375 atoms): 412 to 736 s each on 16 vCPUs (AMD EPYC, Intel Xeon)."]}